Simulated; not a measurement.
{"formula": "AgGa2AsSe2", "space_group": "I-4m2", "property": "point defect", "of": {"defect": "N on Se's site"}, "method": {"name": "DD-RSH-CAM supercell at one k-point, with the atoms held where r²SCAN+rVV10 left them after a search in PBEsol, and corrected for its size", "program": "VASP 6.6.1, with our DFT code for the band gap and the permittivities, and pydefect 0.10.1 for the correction", "known_error": "Four deep acceptors' levels were 0.4 to 1.2 eV deeper than measured."}, "notes": ["Those differ slightly, which adds to the error of any difference between the runs, and can by itself fail a check.", "Charges from +1 to −1 were calculated, in a supercell of 54 atoms whose images lie 11.9 Å apart. There, at one mean-value k-point, away from Γ, VASP relaxed nine defect structures with PBEsol, and then, with r²SCAN+rVV10, the best at each charge that the defect held. A relaxation stops, often at its first step in the second functional, once it is predicted to gain under 4 meV more in the first or 8 meV in the second, and that gain is counted. One that runs out of steps may have up to 50 meV left. The size correction (after Kumagai and Oba) uses a static permittivity of 9.8 to 11.4 by axis, from our DFT code's perturbation theory with r²SCAN. That functional gives this crystal a direct gap of only 0.40 eV, so the permittivity is a rough one, from a coarse k-mesh that avoids the points of high symmetry.", "Only the nearest neighbours are listed, so longer bonds may be left out.", "The remaining notes are on the crystal's structure and ground state.", "r²SCAN+rVV10 puts Cu's and Ag's filled d levels too high, so such a compound's gap is typically 0.6 to 1.1 eV too narrow, and can close."], "structure": {"cell": {"a": 3.963, "c": 18.236}, "sites": [["Ag", "2a", 0, 0, 0], ["Ga", "4e", 0, 0, 0.3273], ["As", "2c", 0, 0.5, 0.25], ["Se", "4f", 0, 0.5, 0.5946]], "relaxed_in": "r²SCAN+rVV10", "starting_structure": "a calculated one, made by putting other elements into a structure from the Materials Project or the Crystallography Open Database and relaxing it with the learned potential PET-OMat"}, "values": {"host_band_gap_eV": 1.18, "stable_charges": [0, -1], "transition_levels": [{"charges": "0/-1", "above_valence_band_eV": 0.38, "below_conduction_band_eV": 0.81}]}, "ground_state": {"method": "r²SCAN+rVV10", "program": "our DFT code", "energy_above_hull_meV_per_atom": 24, "magnetic_order": "none"}, "notes_on_the_results": {"notes": ["VASP then ran DD-RSH-CAM on two of the defect's structures and on the perfect cell, with the atoms held. Those are the states that were stable in r²SCAN or might become so, and the hybrid hasn't tested any other charge. The valence-band top is the perfect cell's highest level, moved by r²SCAN's step from its k-point to the true top, and the gap of 1.2 eV is DD-RSH-CAM's by our DFT code. DD-RSH-CAM's share of exact exchange falls from 100% at short range to 11% at long range, which is the inverse of the crystal's electronic permittivity, and is half way between at 0.4 Å.", "As the Fermi level rises through the gap, the defect's charge goes from 0 to −1. (0/−1) lies 0.38 eV above the valence-band top and 0.81 eV below the conduction-band bottom. No positive state was found to be stable in the gap.", "Counting from the valence-band top, the study from r²SCAN+rVV10's energies, in HSE06's gap of 0.9 eV, has (0/−1) at 0.31 eV. That puts (0/−1) 0.61 eV below HSE06's conduction-band bottom.", "At a charge of −1, it has 2 Ga at 1.90 Å and 2 Ag at 2.22 to 2.29 Å, where Se had 2 Ga at 2.44 Å and 2 Ag at 2.63 Å, and lies 0.3 Å off the site. At a charge of 0, with one unpaired electron and 51% of the atoms' spin on one N, it has 2 Ga at 1.94 Å and 2 Ag at 2.21 to 2.26 Å, where Se had 2 Ga at 2.44 Å and 2 Ag at 2.63 Å, and lies 0.4 Å off the site, and 2 Ag atoms have moved 0.6 to 0.8 Å towards the defect's site."]}, "run_times": {"this_property": ["Our DFT code, r²SCAN DFPT permittivity and Born charges with their ground state (6 atoms, 256 k-points, further k-points of its own for the field's response): 28 s on 16 vCPUs (AMD EPYC).", "Our DFT code, RPA@r²SCAN dielectric matrix at one q-point with its ground state (6 atoms, 9 k-points, 1,286 empty bands, 150 eV screening cutoff): 26 s on 16 vCPUs (AMD EPYC).", "Our DFT code, DD-RSH-CAM single point (6 atoms, 147 k-points): 61 s on 16 vCPUs (AMD EPYC).", "Our DFT code, r²SCAN single point, 2 runs (6 atoms): 11 s (256 k-points) and 16 s (64 k-points) on 4 vCPUs.", "Our DFT code, r²SCAN single point with band energies, 4 runs (6 atoms): from 9 s (243 k-points, bands at 3 k-points) to 15 s (243 k-points, bands at 87 k-points) on 4 vCPUs, summing to 43 s.", "Our DFT code, HSE06 single point, 2 runs (6 atoms, 147 k-points): 32 to 40 s each on 16 vCPUs (AMD EPYC).", "Our DFT code, r²SCAN DFPT permittivity and Born charges with their ground state (6 atoms, 64 k-points): 4.3 min on 4 vCPUs (AMD EPYC).", "Our DFT code, r²SCAN DFPT Γ-point phonons with their ground state (6 atoms, 64 k-points): 12 min on 4 vCPUs (AMD EPYC).", "pydefect, finite-size charge corrections, 14 runs: 2 to 4 s each on 4 vCPUs (AMD EPYC), summing to 42 s.", "Its runs, timed or not, include those on the perfect crystal, and the semilocal search for the defect's structures."]}}